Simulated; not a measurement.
{"formula": "CdIn4P4Se", "space_group": "R3m", "property": "point defect", "of": {"defect": "Gd on Cd's site"}, "method": {"name": "HSE06 supercell at one k-point, with the atoms held where r²SCAN+rVV10 left them after a search in PBEsol, and corrected for its size, with the 4f electrons of Gd held in the core, as many as Gd³⁺ has", "program": "VASP 6.6.1, with our DFT code for the band gap and the permittivities, and pydefect 0.10.1 for the correction", "known_error": "This sort of defect wasn't checked systematically, but donors' levels deeper than 0.1 eV were 0.3 eV from measured ones on average, and anion vacancies' 0.5 eV; any level at which the 4f shell of Gd gains or loses an electron is missing, and so is any charge that needs one."}, "notes": ["Charges from +1 to −1 were calculated, in a supercell of 70 atoms whose images lie 11.1 Å apart. There, at one mean-value k-point, away from Γ, VASP relaxed eleven defect structures with PBEsol, and then, with r²SCAN+rVV10, the best at each charge that the defect held. A relaxation stops, often at its first step in the second functional, once it is predicted to gain under 4 meV more in the first or 8 meV in the second, and that gain is counted. One that runs out of steps may have up to 50 meV left. The size correction (after Kumagai and Oba) uses a static permittivity of 12.1 to 12.2 by axis.", "Only the nearest neighbours are listed, so longer bonds may be left out.", "A shallow level's depth isn't the hybrid's own, since the model takes its mass and permittivity from the study in r²SCAN."], "caution": "Some of these results are doubtful; see the notes after them.", "values": {"host_band_gap_eV": 1.25, "stable_charges": [1, 0], "transition_levels": [{"charges": "+1/0", "above_valence_band_eV": 1.25, "below_conduction_band_eV": 0.0, "kind": "shallow donor"}]}, "structure": {"cell": {"a": 4.178, "c": 51.618}, "sites": [["Cd", "3a", 0, 0, 0], ["In", "3a", 0, 0, 0.1957], ["In", "3a", 0, 0, 0.3977], ["In", "3a", 0, 0, 0.5945], ["In", "3a", 0, 0, 0.7967], ["P", "3a", 0, 0, 0.0484], ["P", "3a", 0, 0, 0.2455], ["P", "3a", 0, 0, 0.4475], ["P", "3a", 0, 0, 0.8464], ["Se", "3a", 0, 0, 0.645]], "relaxed_in": "r²SCAN+rVV10", "starting_structure": "a calculated one, made by putting other elements into a structure from the Materials Project or the Crystallography Open Database and relaxing it with the learned potential PET-OMat"}, "ground_state": {"method": "r²SCAN+rVV10", "program": "our DFT code", "energy_above_hull_meV_per_atom": 11, "magnetic_order": "none"}, "notes_on_the_results": {"notes": ["VASP then ran HSE06 on two of the defect's structures and on the perfect cell, with the atoms held. Those are the states that were stable in r²SCAN or might become so, and the hybrid hasn't tested any other charge. The valence-band top is the perfect cell's highest level, moved by r²SCAN's step from its k-point to the true top, and the gap of 1.2 eV is HSE06's by our DFT code.", "As the Fermi level rises through the gap, the defect's charge goes from +1 to 0. (+1/0) is shallow: no deeper state of its electron was found, and a hydrogen-like model with a calculated band mass of 0.098 free-electron masses binds it by under 0.01 eV. No negative state was found to be stable in the gap.", "Counting from the valence-band top, the study from r²SCAN+rVV10's energies, in the same gap, has (+1/0) shallow, under 0.01 eV from the conduction-band bottom by a hydrogen-like model.", "At a charge of +1, it has 1 P at 2.69 Å and 3 Se at 2.74 Å, where Cd had 1 P at 2.50 Å and 3 Se at 2.66 Å.", "In HSE06 some of the charge is in a band at a charge of 0, so that state is left out.", "The 4f electrons of Gd are held in the core, so any band edge, level or trapping that they would bring is left out. At a charge of −1 the extra electrons spread widely from each of the search's usual starting structures that settled in PBEsol, whose conduction band lies too low. So four distorted starting structures were relaxed again at a k-point where that band lies 0.33 eV higher. The lowest structure that kept those electrons localised was relaxed in r²SCAN+rVV10 at the usual k-point, and kept them there too.", "These further numbers aren't settled. A state at a charge of 0 isn't counted, since some of the charge is in a band. If it is counted, then by HSE06's own states, at +1 and 0, (+1/0) lies 0.85 eV inside the conduction band. The energy of so spread an electron depends on the cell. At its one k-point, the perfect crystal's lowest empty level lies 1.09 eV above the conduction-band bottom, and the electron gains up to 0.07 eV by exchange with itself.", "The remaining notes are on the crystal's structure and ground state.", "At its size, the gap in r²SCAN+rVV10 is typically 20 to 40% too narrow, by our tests, and can be under half the real one."]}, "run_times": {"this_property": ["Our DFT code, r²SCAN single point, 2 runs (10 atoms): 10 s (49 k-points) and 15 s (196 k-points) on 4 vCPUs.", "Our DFT code, r²SCAN single point with band energies, 2 runs (10 atoms, 121 k-points): 14 s (bands at 3 k-points) and 24 s (bands at 72 k-points) on 4 vCPUs (AMD EPYC).", "Our DFT code, HSE06 single point with band energies (10 atoms, 100 k-points, bands at 1 k-point): 2.1 min on 16 vCPUs (AMD EPYC).", "Our DFT code, r²SCAN single point with band energies (10 atoms, 100 k-points, bands at 4 k-points): 13 s on 4 vCPUs (AMD EPYC).", "Our DFT code, r²SCAN DFPT Γ-point phonons, permittivity and Born charges with their ground state (10 atoms, 121 k-points, 484-point k-mesh for the density and further k-points of its own for the field's response): 2.1 min on 16 vCPUs (AMD EPYC).", "pydefect, finite-size charge corrections, 13 runs: 2 to 3 s each on 4 vCPUs (AMD EPYC), summing to 36 s.", "Its runs, timed or not, include those on the perfect crystal, and the semilocal search for the defect's structures."]}}